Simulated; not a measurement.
{"property": "how strain changes a point defect's energies", "host": "hcp Ru", "formula": "Ru", "defect": "Ir on a site of Ru", "symbol": "Ir_Ru", "method": "Plane-wave PAW DFT, in a supercell of 96 sites with 6×6×6 k-points, Methfessel–Paxton smearing of 0.2 eV and the defect's own symmetry, at 0 K and without vibrations, dispersion or spin–orbit coupling. It started on that site and was rattled and relaxed, and no other site was searched. PBEsol relaxed the atoms to 0.005 eV/Å without strain, and to 0.01 at each strain of the series. r²SCAN and RPBE each moved the atoms again, without strain. Each method has its own lattice and elastic constants, and its cutoff's middle is 390 eV in PBEsol, 570 eV in r²SCAN and 390 eV in RPBE. Each relaxed cell was searched for lower electronic states of that symmetry. A strained one starts from the unstrained structure and magnetic order, so another form may come lower under strain. Dipoles come from the stress less the perfect supercell's, averaged over the defect's own symmetry.", "known_error": "On about 4×4×4 k-points the main method (PBEsol, or RPBE in Fe, Co and Ni) missed 63 measured volumes of solutes and vacancies in elemental metals by just over 25% of their mean size on average, with every clear sign right, which narrowly fails a mark that was set beforehand. It was worst in iron and for both vacancies that were checked, whose contractions came out about twice the measured ones. No compound was checked. The series' departures from straight lines depend on the k-mesh, and are unsure.", "definitions": "Strain and stress are positive in tension. The conventional cell's a lies along x and its b in the plane of x and y, and tensors are listed as xx, yy, zz, yz, xz and xy. The elastic dipole is minus the formation energy's slope in the strain, with the atoms' chemical potentials fixed. The relaxation volume is that energy's slope in the pressure, where 1 Å³ is 6.24 meV/GPa. It's the crystal's change of volume at a fixed number of sites. An atom's listed neighbours are only its nearest, and may leave out bonds that are over about a tenth longer. Under biaxial strain the crystal is a film on the named plane with a free face, and under uniaxial stress a bar along the named direction with free sides, both by linear elasticity.", "notes": ["In this host the slopes under biaxial strain or uniaxial stress may depend on the k-mesh. In three of eight repeats on a finer k-mesh in non-cubic metals, a single defect's slope under biaxial strain or uniaxial stress moved by 12 to 17%, while its volume held."], "host_crystal": {"space_group": "P6_3/mmc", "a_b_c_Å": {"PBEsol": [2.691, 2.691, 4.247], "r²SCAN": [2.704, 2.704, 4.262], "RPBE": [2.734, 2.734, 4.312]}, "volume_per_atom_Å3": {"PBEsol": 13.32, "r²SCAN": 13.49, "RPBE": 13.96}, "bulk_modulus_GPa": {"PBEsol": 347, "r²SCAN": 338, "RPBE": 296}, "elastic_constants_in_PBEsol_GPa": {"C11": 630, "C12": 203, "C13": 189, "C33": 711, "C44": 209, "C66": 214}}, "structure_in_PBEsol": {"point_group_within_0.04_Å": "-6m2", "in_words": "One Ir has 12 Ru at 2.64 to 2.70 Å, and lies on a site of Ru, which in the perfect crystal has 12 neighbours at a mean 2.66 Å.", "nearest_atoms_Å": ["Ir 0.00 0.00 0.00", "Ru 1.35 -0.78 2.13", "Ru 1.35 -0.78 -2.13", "Ru 0.00 1.56 2.13", "Ru -1.35 -0.78 2.13", "Ru 0.00 1.56 -2.13", "Ru -1.35 -0.78 -2.13", "Ru -1.35 2.33 0.00", "Ru -2.70 0.00 0.00", "Ru 1.35 -2.33 0.00", "Ru 2.70 0.00 0.00", "Ru -1.35 -2.33 0.00", "Ru 1.35 2.33 0.00"]}, "Bader_charges_and_volumes_in_PBEsol": "Ir -0.37 e and 15.0 Å³", "elastic_dipole_eV": {"PBEsol": [1.3, 1.3, 1.7, 0.0, 0.0, 0.0], "r²SCAN": [1.3, 1.3, 1.6, 0.0, 0.0, 0.0], "RPBE": [1.1, 1.1, 1.4, 0.0, 0.0, 0.0]}, "relaxation_volume_Å3": {"PBEsol": 0.7, "r²SCAN": 0.7, "RPBE": 0.6}, "slopes_of_the_formation_energy": {"meV_per_%_of_biaxial_strain": {"(0 0 1)": {"PBEsol": -18, "r²SCAN": -16, "RPBE": -14}}, "meV_per_%_of_strain_under_uniaxial_stress": {"[1 0 0]": {"PBEsol": -6, "r²SCAN": -6, "RPBE": -5}}}, "agreement_of_the_methods": "Each of the defect's volumes and slopes has 3 methods. Of the 1 that aren't close to zero, they agree on every sign, and their range is a median 21% of the largest size.", "series_in_PBEsol": {"hydrostatic_pressure": {"volume_change_%": [-1.5, 0.0, 1.5], "pressure_GPa": [5.41, 0.0, -5.01], "defect": {"change_in_formation_energy_meV": [23, 0, -20], "mean_distance_from_Ir_to_its_12_nearest_Ru_Å": [2.656, 2.669, 2.682]}}, "biaxial_strain_on_(0 0 1)": {"strain_%": [-2.0, -1.0, 0.0, 1.0, 2.0], "stress_GPa": [-16.55, -7.79, 0.0, 6.87, 12.88], "volume_change_per_unit_strain": 1.47, "defect": {"change_in_formation_energy_meV": [43, 20, 0, -16, -28], "mean_distance_from_Ir_to_its_12_nearest_Ru_Å": [2.642, 2.655, 2.669, 2.682, 2.696]}}, "uniaxial_stress_along_[1 0 0]": {"strain_%": [-1.0, 0.0, 1.0], "stress_GPa": [-5.65, 0.0, 5.15], "volume_change_per_unit_strain": 0.54, "defect": {"change_in_formation_energy_meV": [7, 0, -6], "mean_distance_from_Ir_to_its_12_nearest_Ru_Å": [2.664, 2.669, 2.674]}}}, "run_times": ["PBEsol relaxation, in the DFT code (96 atoms): 44 s on 32 vCPUs (AMD EPYC).", "PBEsol relaxation and search for lower states of the perfect supercell, in the DFT code (96 atoms): 78 s on 32 vCPUs (AMD EPYC).", "PBEsol relaxation and search for lower states, in the DFT code (96 atoms): 388 s on 32 vCPUs (AMD EPYC).", "PBEsol relaxations and searches for lower states under strain of the perfect supercell, in the DFT code, 3 runs (96 atoms): 152 to 347 s each on 32 vCPUs (AMD EPYC).", "PBEsol relaxations and searches for lower states under strain, in the DFT code, 3 runs (96 atoms): 931 to 1,523 s each on 32 vCPUs (AMD EPYC, Intel Xeon).", "r²SCAN relaxation and search for lower states of the perfect supercell, in the DFT code (96 atoms): 157 s on 32 vCPUs (AMD EPYC).", "r²SCAN relaxation and search for lower states, in the DFT code (96 atoms): 906 s on 32 vCPUs (AMD EPYC).", "RPBE relaxation and search for lower states of the perfect supercell, in the DFT code (96 atoms): 71 s on 32 vCPUs (AMD EPYC).", "RPBE relaxation and search for lower states, in the DFT code (96 atoms): 389 s on 32 vCPUs (AMD EPYC)."]}